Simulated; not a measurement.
{"formula": "CaBr2", "space_group": "P4_2/mnm", "property": "relaxed structure and formation energy", "method": {"name": "r²SCAN+rVV10", "program": "dft", "known_error": "On compounds with a large volume per atom in our tests, it missed measured formation enthalpies by 0.06 eV per atom and volumes by 1.7% on average. Its competing phases and elements may have used any of our builds. Put on one zero, their energies agreed within 0.13 meV per atom in nine of ten, but about one magnetic run in fifty ended in another state."}, "notes": ["A learned potential took the relaxation's first steps, and DFT finished it. No distortion of lower symmetry was looked for, except any that an order of spins or orbitals brings, so the crystal may be unstable against one.", "The hull is built from a list of measured and predicted phases of these elements, in the same method. Most of those were relaxed by a learned potential and then loosely by DFT, which in a few left the potential's cell as it was.", "The formation energy is relative to fcc Ca and solid Br₂.", "A real form can lie above another if it is made at high pressure or temperature. DFT can also misrank two forms, as r²SCAN puts rutile above anatase, and hcp Co above bcc.", "The gap of a halide in r²SCAN+rVV10 is typically 25 to 35% too narrow, by our tests."], "caution": "Some of these results are doubtful; see the notes after them.", "structure": {"cell": {"a": 6.761, "c": 4.334}, "sites": [["Ca", "2a", 0, 0, 0], ["Br", "4f", 0.3013, 0.3013, 0]], "relaxed_in": "r²SCAN+rVV10", "before_relaxation": {"source": "a calculated one from the Materials Project", "space_group": "P4_2/mnm", "cell": {"a": 6.808, "c": 4.38}, "sites": [["Ca", "2a", 0, 0, 0], ["Br", "4f", 0.3023, 0.3023, 0]]}}, "values": {"formation_energy_eV_per_atom": -2.286, "energy_above_hull_meV_per_atom": 12, "cohesive_energy_eV_per_atom": 4.01, "band_gap_eV": 4.95, "gap_is_direct": true, "least_direct_gap_eV": 4.95, "density_g_per_cm3": 3.35, "volume_Å3_per_atom": 33.02, "magnetic_order": "none", "dimensions_of_bonding": 3, "is_polar": false, "nearest_neighbours_Å": {"Ca–Br": 2.88}, "neighbours": {"Ca": "6 Br at 2.88 Å [CaBr₆ octahedron, angles 82 to 98°]", "Br": "3 Ca at 2.88 Å"}, "lowest_mixture_of_other_formulas": [{"formula": "CaBr4", "space_group": "P-1", "share_of_atoms": 0.556, "formation_energy_eV_per_atom": -1.363, "structure_is_from": "Alexandria"}, {"formula": "CaBr", "space_group": "P-6m2", "share_of_atoms": 0.444, "formation_energy_eV_per_atom": -1.538, "structure_is_from": "the Materials Project"}], "energy_above_that_mixture_meV_per_atom": -846}, "measured": ["Measured at an unlisted temperature, in space group Pnnm: a = 6.584 Å, b = 6.871 Å and c = 4.342 Å (Brackett et al., Journal of Inorganic and Nuclear Chemistry 25, 1295, 1963; COD 4031227). The relaxed volume is 0.9% larger. The relaxed crystal is more symmetric than the measured one: its cell's shape differs by strains of up to 2.4%, and its atoms are displaced by up to 0.24 Å.", "The measured melting point is 1015 K, by calorimetry (assessed by Chase et al., Journal of Physical and Chemical Reference Data, 1975).", "The measured enthalpy of formation is −2.36 eV per atom, at 298 K, from heats of solution, for the crystal whose published structure has space group Pnnm (assessed by Chase et al., Journal of Physical and Chemical Reference Data, 1975). Measured enthalpies take bromine as liquid, and the calculation as solid.", "The measured quadrupole coupling of its Br atoms is 75.1 MHz, for ⁷⁹Br, by solid-state NMR, for the crystal whose published structure has space group Pnnm (Widdifield and Bryce, The Journal of Physical Chemistry A, 2010).", "A measured enthalpy of formation is usually for about 298 K, and from the elements in their standard states. It includes zero-point motion and the heat that the compound and its elements take up from 0 K, which a calculated formation energy leaves out.", "Measured on CaBr2 (Pnnm): cohesive energy 3.76 eV per atom (heats of formation).", "Measured on CaBr2 (Pnnm): cohesive energy 257.3 kcal/mol, or 3.719 eV per atom.", "Measured on CaBr2 (Pnnm): density 3.38 g/cm³ (298 K).", "Measured on CaBr2 (Pnnm): density 3.353 g/cm³ (given as specific gravity).", "Measured on CaBr2 (orthorhombic, Pnnm): formation enthalpy -674 kJ/mol.", "Measured on CaBr2 (CaCl2 type, Pnnm): formation enthalpy -683 kJ/mol.", "Measured on CaBr2 (Pnnm): formation enthalpy -683.2 kJ/mol (single crystal, 298.15 K, solution calorimetry).", "Measured on CaBr2 (Pnnm): volume 32.74 Å³/atom (diffraction)."], "notes_on_the_results": {"notes": ["Through its 6 Br, Ca shares edges with 2 Ca, and corners with 8 Ca (Ca–Br–Ca 131°).", "The crystal lies 12 meV per atom above another structure of this formula, one from Alexandria in space group R-3m. That structure has a formation energy of −2.298 eV per atom and 32.2 Å³ per atom, and is listed with 3 atoms in its primitive cell. On its own mesh of k-points, that structure's gap is 4.9 eV in r²SCAN+rVV10.", "Another structure of this formula, a measured one (COD 4031227) in space group Pnnm, lies 6 meV per atom below the crystal.", "The relaxed crystal is itself among the listed phases, one from the Materials Project, and the Materials Project or the COD lists a sample in its space group.", "No moments survive from a start with parallel spins.", "The band gap is direct, at Γ."]}, "run_times": {"relaxation_and_ground_state": ["The learned potential PET-MAD, first guess at the structure, which DFT may not use (6 atoms): 19 s on 4 vCPUs (AMD EPYC).", "r²SCAN+rVV10 single point, 2 runs (6 atoms): 8 s (192 k-points) and 9 s (48 k-points, spin-polarised) on 4 vCPUs (AMD EPYC).", "r²SCAN+rVV10 relaxation (6 atoms, 48 k-points, 4 steps): 9 s on 4 vCPUs (AMD EPYC).", "r²SCAN+rVV10 single point with band energies, 2 runs (6 atoms, 48 k-points): 6 s (bands at 3 k-points) and 11 s (bands at 54 k-points) on 4 vCPUs (AMD EPYC).", "Together these used 4.1 vCPU-minutes."]}}